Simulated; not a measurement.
{"formula": "Ca2AlF7", "space_group": "Pnma", "property": "lattice thermal conductivity", "of": {"temperature_K": 600}, "method": {"name": "the phonons' Boltzmann equation by relaxation times, with three-phonon and isotope scattering, and wave-like tunnelling between branches, on forces from r²SCAN", "program": "The DFT code and phono3py 4.13, with our own scripts for the force constants", "known_error": "In our tests near 300 K, some in PBEsol, crystals that were too anharmonic for this method or had imaginary modes came out at 0.3 to 4 times the measured value."}, "notes": ["An element's sites are numbered in the order in which the structure lists them.", "Wavevectors q are in the reciprocal axes of the conventional cell.", "The remaining notes are on the crystal's structure and ground state.", "The gap of a halide in r²SCAN is typically 25 to 35% too narrow, by our tests."], "caution": "Some of these results are doubtful; see the notes after them.", "values": {"conductivity_W_per_m_K": null}, "structure": {"cell": {"a": 7.677, "b": 6.987, "c": 9.525}, "sites": [["Ca", "4c", 0.1161, 0.25, 0.2415], ["Ca", "4c", 0.3044, 0.25, 0.8936], ["Al", "4c", 0.3118, 0.25, 0.5564], ["F", "4c", 0.0331, 0.25, 0.0088], ["F", "4c", 0.0967, 0.25, 0.6263], ["F", "4c", 0.374, 0.25, 0.1281], ["F", "8d", 0.1294, 0.5712, 0.1853], ["F", "8d", 0.2485, 0.5736, 0.9246]], "relaxed_in": "r²SCAN", "starting_structure": "a measured one from the Crystallography Open Database"}, "ground_state": {"method": "r²SCAN", "program": "dft", "energy_above_hull_meV_per_atom": 1, "magnetic_order": "none"}, "notes_on_the_results": {"notes": ["The conductivity isn't settled, since the fitted force constants give imaginary phonons, among them one of 9i cm⁻¹ at q = (1/4, 0, 0) (in the Brillouin zone of Pnma), with 66% of its kinetic energy on F (18% on F5 and 17% on F2) and 26% on Ca (13% on Ca1 and 13% on Ca2), which may be the fit's error or a real instability.", "With the imaginary modes simply left out, phono3py gives 1.9 W/(m K) at 600 K, as a mean over directions, with principal values from 1.7 to 2.0. That is by relaxation times and tunnelling, and without four-phonon scattering. It may be far off, and counts as no value. In our test in DFT, five real crystals with modes of up to 110i cm⁻¹ came out at 0.3 to 1.9 times their measured conductivities.", "Its harmonic spectrum, by frozen waves, leaves it unsettled whether any mode is imaginary. The lowest came out at 11i cm⁻¹ at q = (1/4, 0, 0)."]}, "run_times": {"this_property": ["Drawing of randomly displaced supercells: 3 s on 4 vCPUs (AMD EPYC).", "r²SCAN single point, 40 runs: from 9 s (120 atoms, 2 k-points) to 82 s (200 atoms, 6 k-points) on 16 vCPUs (AMD EPYC), summing to 17 min.", "r²SCAN DFPT permittivity and Born charges with their ground state (40 atoms, 24 k-points, further k-points of its own for the field's response): 28 s on 16 vCPUs (AMD EPYC).", "phono3py, harmonic phonons, after a fit of force constants to given forces (40 atoms, 125 q-points): 2.3 min on 16 vCPUs (Intel Xeon).", "phono3py, phonon Boltzmann transport by relaxation times with three-phonon scattering, after a fit of force constants to given forces (40 atoms, 125 q-points): 4.6 min on 16 vCPUs (Intel Xeon).", "Together these used 6.5 vCPU-hours."]}}